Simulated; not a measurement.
{"formula": "C15H15NO5", "space_group": "P-1", "property": "refractive index and optical absorption", "method": {"name": "r²SCAN+rVV10 by independent particles, moved to HSE06's gap, without excitons, local fields, phonons or spin–orbit coupling", "program": "dft", "known_error": "In our tests on three crystals of molecules or rare-gas atoms the refractive index was 6 to 9% too high, partly because their relaxed cells are denser than the measured ones."}, "notes": ["Local fields, which are strong in a molecule or a molecular ion, would lower the index most along its bonds, and can halve the birefringence, though they hardly changed a carbonate's.", "The onsets rest on HSE06's gap, which is too narrow in such crystals, and leave out excitons, which lower a real edge and so take back much of that error, or reverse it. In our two tests, that gap lay 0.3 and 0.4 eV above the measured edge of absorption.", "The remaining notes are on the crystal's structure and ground state.", "In a crystal of molecules, the gap in r²SCAN+rVV10 was typically 35 to 45% narrower than by G₀W₀ in our tests."], "values": {"refractive_index_at_long_wavelengths": 1.77, "electronic_permittivity": 3.13, "refractive_index_at_589_nm": 1.84, "refractive_index_at_589_nm_by_polarisation": {"perpendicular to the bc plane": 1.57, "at 40° from b": 1.81, "at 17° from c": 2.09}, "birefringence_at_long_wavelengths": 0.418, "birefringence_at_589_nm": 0.522, "abbe_number": 13, "onset_of_direct_absorption_at_1_per_μm_eV": 3.5, "onset_above_band_gap_eV": 0.09, "onset_of_direct_absorption_at_10_per_μm_eV": 3.56, "direct_absorption_at_589_nm_per_μm": 0, "efficiency_of_an_ideal_solar_cell_0.5_μm_thick_by_direct_absorption_percent": 1.2}, "structure": {"cell": {"a": 7.185, "b": 8.877, "c": 11.063, "alpha": 67.62, "beta": 81.13, "gamma": 86.84}, "sites": [["C", "2i", 0.1097, 0.097, 0.0936], ["C", "2i", 0.1116, 0.1597, 0.558], ["C", "2i", 0.1585, 0.5029, 0.8188], ["C", "2i", 0.2266, 0.0652, 0.2019], ["C", "2i", 0.2981, 0.5987, 0.4221], ["C", "2i", 0.2832, 0.6892, 0.6083], ["C", "2i", 0.3218, 0.5077, 0.2355], ["C", "2i", 0.3217, 0.6329, 0.2829], ["C", "2i", 0.3325, 0.5428, 0.1016], ["C", "2i", 0.3311, 0.7967, 0.1931], ["C", "2i", 0.3271, 0.7148, 0.4677], ["C", "2i", 0.3469, 0.7042, 0.013], ["C", "2i", 0.3471, 0.8306, 0.0582], ["C", "2i", 0.3838, 0.1203, 0.6582], ["C", "2i", 0.4013, 0.8781, 0.369], ["H", "2i", 0.0446, -0.0132, 0.0983], ["H", "2i", 0, 0.182, 0.105], ["H", "2i", 0.0481, 0.2317, 0.6144], ["H", "2i", 0.0788, 0.2093, 0.4575], ["H", "2i", 0.0654, 0.0332, 0.6078], ["H", "2i", 0.0696, 0.5993, 0.8344], ["H", "2i", 0.0802, 0.3892, 0.8563], ["H", "2i", 0.1952, 0.1522, -0.0031], ["H", "2i", 0.2502, 0.4785, 0.4899], ["H", "2i", 0.2846, 0.489, 0.8657], ["H", "2i", 0.3136, 0.3821, 0.3043], ["H", "2i", 0.3304, 0.4434, 0.068], ["H", "2i", 0.3589, 0.7344, 0.9072], ["H", "2i", 0.3592, 0.954, -0.0136], ["H", "2i", 0.3609, 0.9744, 0.4067], ["O", "2i", 0.2319, 0.1633, 0.2547], ["O", "2i", 0.2116, 0.5393, 0.6804], ["O", "2i", 0.291, 0.0841, 0.766], ["O", "2i", 0.3025, 0.7907, 0.6544], ["O", "2i", 0.3136, 0.1663, 0.5448], ["N", "2i", 0.3223, 0.9187, 0.2465]], "relaxed_in": "r²SCAN+rVV10", "starting_structure": "a measured one from the Crystallography Open Database"}, "ground_state": {"method": "r²SCAN+rVV10", "program": "dft", "energy_above_hull_meV_per_atom": 211, "magnetic_order": "none"}, "notes_on_the_results": {"notes": ["Every transition is moved up by 0.77 eV, which makes the least direct gap 3.47 eV, as in HSE06. The band gap in HSE06 is 3.42 eV, and without phonons nothing is absorbed between the two.", "The transition across r²SCAN+rVV10's least direct gap, at Γ, is forbidden or nearly so: its Kane energy 2|p|²/m is under 0.01 eV. The first transition at that point whose mean Kane energy is 1 eV or more lies 0.67 eV higher. But absorption is strong just above that gap, so the transition across the least direct gap doesn't describe the edge.", "Some polarisation reaches 1 per μm at 3.49 eV, and at 5.38 eV all of them do, a spread of 1.90 eV. The first polarisation lies nearly perpendicular to the ab plane and the last at 23° from a, 69° apart. In between, the strongest absorption falls back to 0.00 per μm, at 3.96 eV.", "Up to 10 eV, the mean ε₂, smoothed by 0.1 eV, has 7 peaks, of which the lowest in energy and the most prominent are 2.7 at 3.7 eV, 4.6 at 4.2 eV, 2.7 at 5.0 eV and 1.7 at 7.7 eV."]}, "run_times": {"this_property": ["HSE06 single point with band energies (72 atoms, 18 k-points, bands at 6 k-points): 47 s on 32 vCPUs (Intel Xeon).", "r²SCAN+rVV10 single point with independent-particle optics (72 atoms, 36 k-points, 274 bands, k·p interpolation between the k-points): 81 s on 16 vCPUs (Intel Xeon).", "r²SCAN+rVV10 single point with independent-particle optics (72 atoms, 36 k-points, 1 k-point for the optics, 98 empty bands): 75 s on 16 vCPUs (Intel Xeon).", "Together these used 67 vCPU-minutes."]}}